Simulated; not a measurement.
{"fragment": "SiBr3I", "formula": "SiBr3I", "face": "hexagonal MoSi₂(10-11)", "about": "Part of a network of reactions for the thermal atomic layer deposition of MoSi2 on itself. The slab was cut from the crystal at rev-vdW-DF2's lattice (a = 4.612, c = 6.600 Å), and is 6.8 Å thick, with its lowest 45% of atoms held and Si outermost. In rev-vdW-DF2 it had the lowest surface energy, by only 0.7%, of 24 endings of 6 low-index faces that aren't polar, each in its smallest cell, at chemical potentials midway between those of the film's equilibria with its two neighbouring solids. In rev-vdW-DF2's tests of this slab with Cl, CO and an adatom, a finer k-mesh than the energies' moved an energy of adsorption by up to 0.02 eV (1.5%), a wider cell (where the site was the same) by 0.02 eV (1.3%), and more held layers by 0.03 eV (2.0%), where the percentages are of those energies' mean size. The solid MoSi2 of a cycle's reactions is the usual form, against which this one's static energy is +0.028 eV an atom in rev-vdW-DF2. The film is taken to be this form of the crystal, though it may grow in another, or be amorphous.", "method": "Plane-wave PAW DFT. rev-vdW-DF2 made the structures and vibrations, from starts that learned potentials proposed, and r²SCAN+rVV10, optB88-vdW and RPBE are single points on those structures. optB88-vdW is close kin to rev-vdW-DF2, so their agreement shows little, and RPBE has no dispersion, so it binds large fragments too weakly. A star marks what is adsorbed. Each fragment is alone in its cell on a clean face, where a film that grows is crowded and rough. Energies are electronic, with no zero-point energy unless they say so. The slab is Mo18Si42, with its lowest 27 atoms held, in a cell of 1.07 nm² by 25 Å, with a dipole correction. Its k-mesh is 2×2 shifted for structures and 3×3 for energies, which are extrapolated from a Gaussian smearing of 0.2 eV. Each energy had a search for lower electronic states. rev-vdW-DF2's also tested for a magnet, and the other methods have spin only where it found one. Free molecules and solids were relaxed in rev-vdW-DF2 too, in cells and meshes of their own, and each method has one cutoff for them and the slab. Atoms count as bonded within 1.22 times the sum of their covalent radii plus 0.1 Å, and hollows of different stacking aren't told apart. Wavenumbers are with the slab held still, so by the reduced mass the stretch of a bond to one of its atoms is too low, by up to about half where that atom is much the lighter.", "search": "The learned potential PET-MAD relaxed 112 starts, which were made by bringing the free molecule down onto the face, so a form that lies behind a barrier isn't among them. It then tried 96 changes to the lowest. Another learned potential relaxed 144 more starts. DFT relaxed 5 of the proposed structures.", "known_errors": ["Against 9 binding energies of H, O and small molecules on Ru, Rh and Ir, derived from measurements, the mean absolute error was 0.33 eV (29% of the mean size) in rev-vdW-DF2, 0.49 (43%) in r²SCAN+rVV10, 0.33 (29%) in optB88-vdW and 0.29 (25%) in RPBE. In rev-vdW-DF2, all of them were too strong. RPBE's error is mostly that of NH₃ and two alkanes, which it binds too weakly or not at all. In rev-vdW-DF2, 7 differences between them of over 0.2 eV (0.61 on average) were 25% off, and 100% had the right sign. So rev-vdW-DF2 missed our pass mark (0.2 eV and 25%, with differences under 50% off and 85% right in sign). Trends between faces are barely tested. No measured case had a halogen, a precursor or a large ligand, or was on Mo or a compound.", "A random 75 early fragments were searched again, about three times as hard and from another seed. In rev-vdW-DF2 that found a state over 0.1 eV lower (3% of a mean formation energy) in 6 of them, by at most 0.8 eV. The larger ones among them had had about 50 to 65 starts on PET-MAD, where later ones have 112."], "adsorption_energy_eV": {"reaction": "SiBr3I(g) → SiBr3I*", "rev-vdW-DF2": -0.61, "r²SCAN+rVV10": -0.62, "optB88-vdW": -0.74, "RPBE": 0.29, "range": "1.03 eV, 182% of their mean size (0.13 eV without RPBE)", "signs": "differ, but only by RPBE's"}, "formation_energy_eV": {"reaction": "3 HBr(g) + SiH4(g) + HI(g) → SiBr3I* + 4 H2(g)", "rev-vdW-DF2": -3.52, "r²SCAN+rVV10": -3.65, "optB88-vdW": -3.73, "RPBE": -2.26, "range": "1.47 eV, 45% of their mean size (0.21 eV without RPBE)", "signs": "agree"}, "desorption": {"about": "Whole, by detailed balance with an ideal gas, assuming that every collision sticks with no barrier, on 15 sites a nm². It may react sooner. The adsorbate's atoms vibrate harmonically on a rigid slab, with imaginary modes and those under 50 cm⁻¹ raised to that, which understates the entropy of what is loosely bound.", "°C": [200, 300, 400], "rev-vdW-DF2_zero_point_change_on_adsorbing_eV": 0.02, "free_energy_of_adsorption_at_10_Pa_eV": {"rev-vdW-DF2": [0.74, 1.0, 1.27], "r²SCAN+rVV10": [0.73, 0.99, 1.26], "optB88-vdW": [0.61, 0.88, 1.14]}, "log10_rate_constant_per_s": {"rev-vdW-DF2": [11.5, 12.4, 13.0], "r²SCAN+rVV10": [11.4, 12.3, 13.0], "optB88-vdW": [10.2, 11.3, 12.1], "range": [1.3, 1.1, 0.9]}, "unbound_at_this_structure_or_too_weakly_bound_for_a_rate_in": ["RPBE"]}, "in_rev-vdW-DF2": {"bonded": "no bond to the slab", "bonds_to_the_slab_Å": "none, and the nearest contact is 3.51 Å", "own_bonds_Å": {"Br1–Si2": 2.22, "Si2–Br3": 2.21, "Si2–Br4": 2.21, "Si2–I5": 2.46}, "bader_charge_e": -0.0, "bader_charges_e": {"Br1": -0.63, "Si2": 2.28, "Br3": -0.62, "Br4": -0.63, "I5": -0.4}, "work_function_eV": {"clean": 5.07, "with_it": 4.85}, "largest_move_of_a_slab_atom_Å": 0.01, "wavenumbers_cm-1": "11 12 16 20 25 27 73 74 111 115 117 208 405 452 464", "poses_and_their_eV_above_it_on_the_structures_mesh": [["no bond to the slab", 0.0], ["no bond to the slab", 0.02], ["no bond to the slab", 0.05]], "structure_Å": "Br1 0.00 0.00 2.74; Si2 0.52 1.92 3.72; Br3 0.79 1.60 5.89; Br4 -1.10 3.39 3.37; I5 2.61 2.78 2.75"}, "run_times": ["a search for a fragment's poses with the learned potential PET-MAD (65 atoms): 310 s on 16 vCPUs (AMD EPYC).", "relaxations with a learned potential, and not DFT (65 atoms): 17 s on one shared H100.", "rev-vdW-DF2 relaxation of a slab, 6 runs (60 to 65 atoms): 35 to 146 s each on 16 vCPUs (AMD EPYC, Intel Xeon).", "rev-vdW-DF2 single point on a slab, with a search for lower electronic states, 3 runs (60 to 65 atoms): 21 to 172 s each on 16 vCPUs (AMD EPYC, Intel Xeon).", "r²SCAN+rVV10 single point on a slab, with a search for lower electronic states, 2 runs (60 to 65 atoms): 79 to 94 s each on 16 vCPUs (AMD EPYC, Intel Xeon).", "optB88-vdW single point on a slab, with a search for lower electronic states, 2 runs (60 to 65 atoms): 38 to 54 s each on 16 vCPUs (Intel Xeon).", "RPBE single point on a slab, with a search for lower electronic states, 2 runs (60 to 65 atoms): 18 to 33 s each on 16 vCPUs (AMD EPYC, Intel Xeon).", "rev-vdW-DF2 force constants of an adsorbate by finite differences in the DFT code (65 atoms): 787 s on 16 vCPUs (Intel Xeon)."]}